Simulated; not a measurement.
{"property": "adsorption energy", "adsorbate": "EtI", "adsorbate_name": "iodoethane", "adsorbate_formula": "C2H5I", "surface": "bare W(110)", "series": ["Adsorption of ethyl compounds, EtX, on bare W(110), changing the head group X", "Adsorption of EtI on the close-packed faces of bare metals, changing the metal", "Adsorption of EtI on the metals, nitrides and oxides that meet in selective deposition, changing the surface"], "definition": "The energy of the slab with one adsorbate, less those of the relaxed clean slab and the free adsorbate, so that a negative one means binding. It has no zero-point, thermal or spin–orbit term.", "method": "Plane-wave PAW DFT, with a dipole correction and Gaussian smearing of 0.2 eV, extrapolated to none. r²SCAN+rVV10 relaxed the slabs at a cutoff of 570 eV with a Γ-centred 3×3 mesh. rev-vdW-DF2 and vdW-DF2 each relaxed the lowest structure and its references again, with no search of its own (so a looser form may be lower in it) and with the slab scaled to its own lattice, at 510 eV (570 for vdW-DF2). The free adsorbate is in a box, at Γ with 0.01 eV of smearing. The DFT code's cutoffs are the middle of a smooth edge, and its single points have its search for lower electronic states. The slab's runs have no spin.", "slab": "The slab was cut from the bulk crystal, with 4 atomic layers. The lowest 2 are held at the bulk's places. Its cell has 64 W, and one adsorbate on one side, which is 0.88 per nm².", "search": "The learned potential PET-MAD with D3 and another learned potential proposed poses from 240 starts and 48 further moves. DFT took a few steps in 11 trials, and went on to relax 6. The search was for the whole molecule, and didn't look for its reactions, whose products may lie much lower. Starts were put in contact, so a barrier may lie between the gas and a structure here.", "known_errors": "Against 16 measured energies of NH₃ and small organic molecules on Cu, Ag, Au and Pt, r²SCAN+rVV10 failed our check. It missed them by 0.22 eV on average (31% of their mean), always binding too strongly, and changes between like cases by 0.22 eV (42%). The other methods' errors in the energies were 11% in rev-vdW-DF2, 34% in vdW-DF2 and 55% in RPBE (4 cases). Against the RPA on its own structures, on Cu, Ru, Mo and TiN, r²SCAN+rVV10 bound molecules more strongly by 0.42 eV on average (44%, in 38 cases), and atoms and radicals by 0.45 eV (12%, in 17). rev-vdW-DF2 did so by 21% and 13%. In 70 random cases, two searches that were at least as thorough as this one differed by over 0.05 eV in five (by up to 1.2 eV, or about 50%), and in a sixth only one of them found a minimum with the molecule whole. So a lower structure is missed in a few per cent or more. In 25 cases, 1.3 to 2 times the area moved the energy by 0.02 eV on average (1%), and 0.19 at most. On ten metallic faces two more held layers moved CO's and O's energies by 0.06 eV on average (2%), and by 0.13 at most.", "adsorption_energy_eV": {"r²SCAN+rVV10": -1.55, "rev-vdW-DF2": -1.35, "vdW-DF2": -0.75}, "agreement": "The 3 functionals agree on the sign. They span 0.80 eV, or 52% of r²SCAN+rVV10's value.", "lower_product_from_another_start": {"about": "So in r²SCAN+rVV10 the whole adsorbate is at best metastable. The barrier to this wasn't calculated and may be high, and other products may lie lower.", "binding": "It is split into C2H5 (bonded to the surface's W) and I (bonded to the surface's W). Within the adsorbate 1 I–C bond opened.", "energy_from_the_same_zero_eV": {"r²SCAN+rVV10": -3.83, "rev-vdW-DF2": -3.35, "vdW-DF2": -2.18}}, "log10_of_the_desorption_rate_per_s": {"about": "Only an estimate, which takes the binding energy for the barrier. Its prefactor of 1e16 per second is assumed, and could be off by two or three powers of ten. Each 0.1 eV of error in the energy is about another, and r²SCAN+rVV10 mostly binds too strongly, so the true rate is probably higher, and may lie outside the range. A reaction may come first.", "150 °C": {"r²SCAN+rVV10": -2, "range_over_the_functionals": [-2, 7]}, "300 °C": {"r²SCAN+rVV10": 2, "range_over_the_functionals": [2, 9]}}, "in_r²SCAN+rVV10": {"geometry": {"about": "A bond here is a distance within 0.4 Å of the sum of two covalent radii, or 0.3 Å with H.", "binding": "Its I is bonded to 2 W of the surface.", "bonds_to_the_surface": {"adsorbate I (which had bonds to 1 C) to surface W": {"ang": [2.81, 2.81], "bond_index_ICOBI": [0.38, 0.38]}}, "height_of_its_lowest_I_over_the_outermost_W_ang": 2.47, "its_most_changed_bonds_free_and_adsorbed_ang": {"I–C": [[2.167, 2.262]], "C–C": [[1.508, 1.498]], "C–H": [[1.089, 1.097], [1.086, 1.093], [1.086, 1.089], [1.089, 1.091]]}, "largest_move_in_the_slab_but_for_H_ang": {"W": 0.06}, "shortest_distance_to_its_periodic_images_ang": 7.47}, "parts_of_the_energy_eV": {"straining_the_slab": 0.08, "straining_the_adsorbate": 0.05, "joining_the_two_in_those_shapes": -1.68}, "rVV10's_term_within_the_whole_eV": -0.46, "bader_charges_e": {"net_on_the_adsorbate's_atoms": -0.07, "at_its_closest_bonds_before_and_after": {"adsorbate I (which had bonds to 1 C)": [-0.04, -0.06], "surface W": [-0.06, 0.04]}}, "dipole_of_the_free_adsorbate_debye": 2.11, "work_function_clean_and_covered_eV": [4.99, 4.0], "d_band_centre_of_the_clean_site_from_the_fermi_level_eV": {"W": 0.0}, "structure": {"about": "In Å, from the slab's nearest atom, with z along the outward normal.", "cell_ang": [[10.951, 0.0, 0.0], [-3.65, 10.325, 0.0], [0.0, 0.0, 28.0]], "adsorbate": ["C 2.92 -2.18 3.77", "C 1.50 -1.80 3.50", "I 1.40 0.19 2.43", "H 2.95 -3.19 4.20", "H 3.42 -1.50 4.46", "H 3.51 -2.22 2.85", "H 0.90 -1.62 4.39", "H 0.98 -2.45 2.80"], "nearest_atoms_of_the_slab": ["W 0.00 0.00 0.00", "W 2.80 -0.03 0.00", "W 0.94 -2.62 -0.08", "W 3.68 -2.60 -0.05", "W 1.86 2.61 -0.07", "W -1.80 -2.60 -0.05", "W 1.86 -5.18 -0.05", "W 6.42 -2.59 -0.05", "W -0.88 2.59 -0.05", "W 5.51 -0.01 -0.05"]}}, "as_the_other_functionals_relaxed_it": {"rev-vdW-DF2": {"lattice_longer_by_percent": 0.3, "bond_from_its_I_to_W_ang": 2.83}, "vdW-DF2": {"lattice_longer_by_percent": 2.7, "bond_from_its_I_to_W_ang": 2.98}}, "orbital_levels_from_the_vacuum_eV": {"about": "An empty level within 1.2 eV of the vacuum is left out.", "r²SCAN+rVV10": {"free_adsorbate": {"highest_filled": -6.31, "lowest_empty": -1.49}}}, "runs_below": "They are those on the slab with its adsorbate, and any that ran out of memory. The references' had like inputs, and are left out with their warnings. The first steps were stopped after six on purpose, which the DFT code can call a failure.", "run_times": ["relaxations with a learned potential, and not DFT (72 atoms): 27 s on one shared H100.", "search for poses with the learned potential PET-MAD-S 1.6.0 and D3 (72 atoms): 604 s on 16 vCPUs (AMD EPYC).", "r²SCAN+rVV10 first steps from several poses in the DFT code, 4 runs (72 atoms): 793 to 1,650 s each on 8 vCPUs (AMD EPYC, AMD EPYC 9755).", "r²SCAN+rVV10 relaxation, 5 runs (72 atoms): 143 to 1,332 s each on 8 vCPUs (AMD EPYC).", "run in the DFT code that needed more memory, 2 runs: 329 to 685 s each on 8 vCPUs (AMD EPYC).", "r²SCAN+rVV10 single point (72 atoms): 543 s on 16 vCPUs (AMD EPYC).", "r²SCAN+rVV10 single point, 2 runs (72 atoms): 437 to 912 s each on 8 vCPUs (AMD EPYC, AMD EPYC 9755).", "rev-vdW-DF2 relaxation, 2 runs (72 atoms): 495 to 517 s each on 8 vCPUs (AMD EPYC, AMD EPYC 9755).", "rev-vdW-DF2 single point, 2 runs (72 atoms): 165 to 237 s each on 8 vCPUs (AMD EPYC 9755, Intel Xeon).", "vdW-DF2 relaxation, 2 runs (72 atoms): 665 to 1,470 s each on 8 vCPUs (AMD EPYC, AMD EPYC 9755).", "vdW-DF2 single point, 2 runs (72 atoms): 64 to 169 s each on 16 vCPUs (AMD EPYC, AMD EPYC 9755)."]}